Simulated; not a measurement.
{"film": "amorphous La₂Hf₂O₇", "guest": "Ba", "method": "Plane-wave PAW DFT in our DFT code, at Γ, in fixed periodic cells with one added atom of the guest. Many starts were proposed by a learned potential, and r²SCAN found every structure here, with a cutoff of 330 eV, coarse grids and a held total spin. Energies are single points at those structures, with a free spin and the program's search for lower electronic states, in r²SCAN, r²SCAN+rVV10 and PBEsol at 570 eV, and in HSE06 and DD-PBE0 at 510 eV. (The cutoffs are smooth, and the program's warnings quote their upper ends, 10% higher.) Another method may prefer another site, spin or path than r²SCAN's. DD-PBE0 is PBE0 with 1/ε∞ of exact exchange, here 0.24. A full shell with a wide gap was tested for a magnetic state only in r²SCAN. There is no spin–orbit coupling, and no thermal or zero-point term. A cell's highest filled and lowest empty Kohn–Sham levels are given where they lie at the guest, shifted for its images, which can put them outside the gap.", "cells": "The film is modelled by 6 periodic cells, with no surface, which were chosen from 8 for a low energy and a wide gap. First the learned potential PET-MAD-S 1.6 quenched them from the melt at a median rate of about 80 K/ps, with springs to keep hot anions from pairing. r²SCAN, in an earlier build of our DFT code, then aged each by keeping whichever of over 100 local disturbances lowered it, and r²SCAN+rVV10 relaxed it to zero stress. This record uses 2 of them.", "check_against_measurements": "We found no measured energy of solution or charge level to check these against. Ten ions' bonds in silica, two silicate glasses and As₂Se₃ were a mean of 3.7% from those in X-ray absorption, and mostly too long, which missed our mark of 3%. The measured ions have compensating charges nearby, which these lack, and six are in a glass of another composition.", "known_errors": "Cells scatter by a median 0.14 eV, and in 10 trials another seed's first search moved the stablest energy by a mean of 0.15 eV (each about 6% of a typical one), and at worst by 0.65 eV. In cells four times as large, 9 energies at charge +1 moved by a mean of 0.02 eV (about 1%), 16 at +2 by 0.10 eV (2%), and 10 at higher charges by 0.25 eV (5%), and at worst by 0.53 eV. About a tenth of charged sites have a potential that is centred away from the guest, and can be further off. VASP's r²SCAN, at the same structures, differed from 21 energies of solution by a mean of 0.04 eV (1.5%). A search twice as hard found a site over 0.1 eV lower for 16 of 81 charges, and ended that much higher for 3. Real films have rarer and deeper sites, and other defects, than a few small cells do, and their density may differ.", "film_alone": {"atoms_in_a_cell": {"Hf": 20, "La": 20, "O": 70}, "density_g_per_cm3": 7.73, "r²SCAN_permittivity_at_Γ_as_a_median_of_three_cells": {"static": 21.91, "optical": 4.13}, "gap_at_Γ_eV": {"r²SCAN": 4.1, "r²SCAN+rVV10": 4.03, "PBEsol": 3.6, "HSE06": 5.19, "DD-PBE0": 5.84}}, "definitions": "An energy of solution is that of moving one atom from its own crystal (bcc Ba, relaxed in each semilocal method on a dense mesh), or from the vacuum, to the lowest site found in a cell. Any electrons go to or from the middle of that method's gap. A real contact sets another Fermi level, and each eV higher adds the charge × 1 eV, so a negative energy needn't mean that the metal dissolves. A charge is the whole cell's, and needn't be the guest's oxidation state. Its images are corrected by Kumagai and Oba's scheme. Charges from 0 to +2 were tried. A learned potential relaxed over 100 starts in a cell, in its voids and its bonds, and at each charge r²SCAN relaxed the lowest few and some others. In cell 1 r²SCAN also started from low sites found there for Ca. In cell 2 r²SCAN also started from low sites found there for Ca. The guest replaces no atom, so a slow reaction with the film could end lower. A charge has values only if r²SCAN leaves no loose electron, hole or spin in the film in at least half of the cells, though the film's own bonds may take up or give a pair of electrons. A level under 0 or over the gap lies in a band. Two of the film's atoms count as bonded up to 0.33 Å over their covalent radii's sum, unless both are Si, Ge, B or P and they share two or more N, O or C neighbours. A bond is listed as broken or made only if their distance also changes by over 0.5 Å, and a metal's contacts with metals, Si or Ge aren't listed.", "stablest_charge_at_mid-gap": {"r²SCAN": "+2", "r²SCAN+rVV10": "+2", "PBEsol": "+2", "HSE06": "+2", "DD-PBE0": "+2"}, "its_mean_energy_of_solution_eV": {"from_its_crystal": {"r²SCAN": -2.58, "r²SCAN+rVV10": -3.04, "PBEsol": -2.75}, "from_the_free_atom": {"r²SCAN": -4.59, "r²SCAN+rVV10": -5.23, "PBEsol": -4.87, "HSE06": -4.41, "DD-PBE0": -4.44}}, "references'_moments_μB": {"an_atom_of_its_crystal": {"r²SCAN": 0.0, "r²SCAN+rVV10": 0.1, "PBEsol": 0.0}}, "methods_agree_on": {"the_sign_from_its_crystal": true, "the_sign_from_the_free_atom": true}, "by_charge": {"+2": {"mean_from_its_crystal_eV": {"r²SCAN": -2.58, "r²SCAN+rVV10": -3.04, "PBEsol": -2.75}, "mean_from_the_free_atom_eV": {"r²SCAN": -4.59, "r²SCAN+rVV10": -5.23, "PBEsol": -4.87, "HSE06": -4.41, "DD-PBE0": -4.44}, "r²SCAN_lowest_sites": {"cell 1": {"from_its_crystal_eV": -2.47, "charge_correction_in_that_eV": 0.34, "film's_bonds_changed": {"broken": {"La–O": 11}, "made": {"Hf–O": 1, "La–O": 11}}, "neighbours_Å": "O 2.58, O 2.63, O 2.71, O 2.74, O 2.78, O 2.88, O 3.00, O 3.29", "guest's_Bader_charge_e": 1.6, "cell's_moment_μB": 0, "atoms_within_3.6_Å_of_the_guest_xyz": "O 2.48 0.34 0.61; O -2.53 -0.58 -0.37; O -0.17 2.70 0.04; O -2.01 1.27 1.36; O -0.68 -0.26 -2.68; O 1.64 1.40 -1.92; O -0.43 -2.82 -0.93; O 0.39 1.04 3.09; La 2.01 2.13 1.89; Hf -2.32 -2.57 -0.49; O -2.44 1.98 -1.59; Hf -2.67 0.14 -2.30"}, "cell 2": {"from_its_crystal_eV": -2.68, "charge_correction_in_that_eV": 0.29, "film's_bonds_changed": {"broken": {"Hf–O": 2, "La–O": 10}, "made": {"Hf–O": 4, "La–O": 8}}, "neighbours_Å": "O 2.53, O 2.53, O 2.69, O 2.72, O 3.03, O 3.14", "guest's_Bader_charge_e": 1.58, "cell's_moment_μB": 0, "highest_filled_level": {"over_the_film's_valence_edge_eV": -0.34, "share_on_the_guest": 0.0}, "atoms_within_3.6_Å_of_the_guest_xyz": "O 0.33 -0.48 2.46; O -1.22 -2.13 -0.63; O -1.08 2.45 -0.27; O 2.24 1.15 -1.02; O 0.55 -1.26 -2.70; O 2.66 -1.57 0.58; La -2.04 -1.19 -2.49; O 2.53 1.48 1.79; La 1.12 3.36 -0.26"}}}}, "charges_with_no_value": {"0": "In r²SCAN an electron lies in the film, away from the guest, in most or all of the cells.", "+1": "In r²SCAN an electron lies in the film, away from the guest, in most or all of the cells."}, "run_times": ["the guest's starting places, by geometry alone, 2 runs: 6 to 9 s each on 4 vCPUs (AMD EPYC 9755).", "relaxations with a learned potential, and not DFT, 12 runs (111 atoms): 3 to 14 s each on one shared H100.", "relaxations at each charge, in r²SCAN at the searches' cutoff, in our DFT code, 2 runs (111 atoms): 56 to 67 s each on one H100.", "relaxations at each charge, in r²SCAN at the searches' cutoff, in our DFT code, 3 runs (111 atoms): 2 to 169 s each on 4 vCPUs (AMD EPYC 9755).", "single points in r²SCAN, then r²SCAN+rVV10, then PBEsol, with the search for lower states, in our DFT code, 4 runs (110 to 111 atoms): 274 to 515 s each on 8 vCPUs (AMD EPYC 9755, Intel Xeon).", "single points in HSE06, then DD-PBE0, with the search for lower states, in our DFT code, 4 runs (110 to 111 atoms): 18 to 22 s each on one H100.", "relaxations of the film with the guest taken out, in r²SCAN at the searches' cutoff, in our DFT code, 2 runs (110 atoms): 186 to 261 s each on 4 vCPUs (AMD EPYC 9755).", "single points in r²SCAN, with the search for lower states, in our DFT code, 2 runs (110 atoms): 135 to 178 s each on 8 vCPUs (AMD EPYC 9755).", "the free atom in r²SCAN, in our DFT code (1 atoms): 441 s on 8 vCPUs (AMD EPYC).", "the free atom in r²SCAN+rVV10, in our DFT code (1 atoms): 303 s on 8 vCPUs (AMD EPYC).", "the free atom in PBEsol, in our DFT code (1 atoms): 15 s on 8 vCPUs (AMD EPYC).", "the free atom in HSE06, in our DFT code (1 atoms): 33 s on 8 vCPUs (AMD EPYC).", "the free atom in DD-PBE0, in our DFT code (1 atoms): 48 s on 8 vCPUs (AMD EPYC).", "the guest's own crystal, relaxed in r²SCAN, in our DFT code (1 atoms): 53 s on 8 vCPUs (AMD EPYC).", "the guest's own crystal, relaxed in r²SCAN+rVV10, in our DFT code (1 atoms): 241 s on 8 vCPUs (AMD EPYC).", "the guest's own crystal, relaxed in PBEsol, in our DFT code (1 atoms): 17 s on 8 vCPUs (AMD EPYC)."]}